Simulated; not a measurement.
{"formula": "ZrFeCoSn", "space_group": "F-43m", "property": "magnetic ground state among collinear orders", "method": {"name": "r²SCAN", "program": "dft", "known_error": "On metals of V to Ni other than oxides and halides in our tests, it told rightly whether a magnet has a net moment or is an antiferromagnet in 82 of 96, made strong magnets' net moments 14% too large on average, and gave moments to 13 of 22 that have no magnetic order. Its competing phases and elements may have used any of our builds. Put on one zero, their energies agreed within 0.13 meV per atom in nine of ten, but about one magnetic run in fifty ended in another state."}, "notes": ["The moments are spins alone, and a site's is that within a sphere whose radius is about 0.4 of its atom's shortest bond.", "The values with spin–orbit coupling rest on a further run, with no atom moved and the spins started along c. All the others leave it out.", "r²SCAN puts the magnetic metals Cr, Fe and Co too low in energy beside many of their compounds, so one that has been made can seem unstable, most of all where that element is among its competing phases.", "Plain r²SCAN's moments in the antiferromagnetic metals that we tested were about right where the measured ones are large, but 1 to 2 μB too high where those are about 2 μB or less. Plain r²SCAN also gives moments, small or large, to many metals that have no magnetic order."], "caution": "Some of these results are doubtful; see the notes after them.", "structure": {"cell": {"a": 6.298}, "sites": [["Zr", "4a", 0, 0, 0], ["Fe", "4c", 0.25, 0.25, 0.25], ["Co", "4d", 0.75, 0.75, 0.75], ["Sn", "4b", 0.5, 0.5, 0.5]], "relaxed_in": "r²SCAN", "starting_structure": "a calculated one from the Open Quantum Materials Database"}, "values": {"magnetic_order": "antiferromagnetic", "kind_of_order_is_decided_in_this_method": true, "net_moment_μB_per_formula_unit": 0.0, "site_moments_μB": {"Fe": [1.9, -1.9], "Co": [1.38, -1.38]}, "with_spin_orbit": {"sizes_of_spin_moments_μB": {"Fe": 1.89, "Co": 1.38}}, "without_it_on_the_same_k_points": {"sizes_of_spin_moments_μB": {"Fe": 1.89, "Co": 1.39}}, "list_of_orders": [{"order": "the ground state's order (spins opposed in 1/3 of the Co–Fe pairs at 3.16 Å and 2/3 of the Fe–Fe pairs at 4.47 Å)", "energy_meV_per_magnetic_atom": -125}, {"order": "spins opposed in half of the Co–Fe pairs at 3.16 Å and half of the Fe–Fe pairs at 4.47 Å", "energy_meV_per_magnetic_atom": -86}, {"order": "spins opposed in 1/4 of the Co–Fe pairs at 3.16 Å and half of the Fe–Fe pairs at 4.47 Å", "energy_meV_per_magnetic_atom": -43}, {"order": "parallel spins", "energy_meV_per_magnetic_atom": 0}, {"order": "Co opposed to Fe (spins opposed in all of the Co–Fe pairs at 3.16 Å and none of the Fe–Fe pairs at 4.47 Å)", "energy_meV_per_magnetic_atom": 78}]}, "ground_state": {"method": "r²SCAN", "program": "dft", "energy_above_hull_meV_per_atom": 169}, "notes_on_the_results": {"notes": ["By their coarse meshes of k-points, the list's energies can be several meV off.", "Spins are opposed in 1/3 of the Co–Fe pairs at 3.15 Å and in 2/3 of the Co–Co pairs at 4.45 Å. The spins form alternating (100) layers, 3.1 Å apart.", "This is the lowest state found from 15 collinear starts. The list's distances and energies, per Fe or Co atom, are from rougher runs with fewer k-points, on the structure relaxed from parallel spins. With the two compared states relaxed and with the full k-points, this state lies 139 meV per Fe or Co atom below parallel spins. The list leaves out further states, from −12.9 up.", "In its magnetic order, a distortion strains the crystal by up to 2.0%, which is averaged out in the structure that is given."]}}